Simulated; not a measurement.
{"formula": "Ba3Ga2N4", "space_group": "Pnna", "property": "Seebeck coefficient against doping and temperature", "of": {"carriers": "holes"}, "method": {"name": "Boltzmann equation at a constant relaxation time, on HSE06's bands with spin–orbit coupling, as our own script fitted them to its levels and r²SCAN's", "program": "The DFT code and BoltzTraP2 26.3.1", "known_error": "In our only tests with gaps over 1 eV in r²SCAN, on three oxides and TiCoSb, whose gaps reach 2.2 eV, it fell short of all 14 measured coefficients, typically by a third. Our checks add no k-points between the lines that a note describes, so a value can occasionally be off by several times what they show, above all where many bands cross near an edge, as in a supercell."}, "notes": ["Each mass is that of one parabolic band with as many holes and the same conductivity or Seebeck coefficient.", "The values without an axis are for grains of all orientations side by side.", "While one sign of carrier conducts, the coefficient depends on how the relaxation time changes with energy, and not on its length. The second set of values has scattering in proportion to the density of states, which in doped crystals missed measurements by more, nearly always falling short, and sometimes had the wrong sign.", "Doping only moves the Fermi level in the static crystal's bands, which is crude at 10²¹ per cm³. Phonon drag and polarons are left out, and whether the crystal can be so doped or so heated isn't calculated.", "The remaining notes are on the crystal's structure and ground state.", "The gap in r²SCAN is typically 20 to 30% too narrow, by our tests."], "caution": "Some of these results are doubtful; see the notes after them.", "values": {"net_doping_per_cm3": [1e+18, 1e+19, 1e+20, 1e+21], "seebeck_coefficient_microvolt_per_K": {"300 K": [682, 484, 288, 112], "600 K": [767, 569, 371, 180], "900 K": [814, 615, 417, 222]}, "seebeck_coefficient_with_scattering_by_density_of_states_microvolt_per_K": {"300 K": [629, 431, 235, 57], "600 K": [715, 517, 319, 128], "900 K": [769, 571, 373, 180]}, "seebeck_coefficient_by_axis_microvolt_per_K": {"a": {"300 K": [680, 482, 286, 119], "600 K": [775, 577, 380, 191], "900 K": [823, 624, 426, 232]}, "b": {"300 K": [726, 528, 334, null], "600 K": [null, null, null, null], "900 K": [null, null, null, null]}, "c": {"300 K": [668, 469, 271, 80], "600 K": [735, 536, 338, 142], "900 K": [778, 580, 382, 185]}}, "conductivity_over_relaxation_time_1e18_per_ohm_m_s": {"300 K": [0.0093, 0.093, 0.9, 7.1], "600 K": [0.0056, 0.056, 0.55, 4.8], "900 K": [0.0039, 0.039, 0.39, 3.5]}, "conductivity_over_relaxation_time_by_axis_1e18_per_ohm_m_s": {"a": {"300 K": [0.0088, 0.088, 0.85, 6.6], "600 K": [0.0055, 0.055, 0.54, 4.7], "900 K": [0.004, 0.04, 0.4, 3.7]}, "b": {"300 K": [0.005, 0.05, 0.49, null], "600 K": [null, null, null, null], "900 K": [null, null, null, null]}, "c": {"300 K": [0.014, 0.14, 1.4, 9.6], "600 K": [0.007, 0.07, 0.68, 5.4], "900 K": [0.0042, 0.042, 0.41, 3.5]}}, "fermi_level_below_the_valence_band_top_eV": {"300 K": [-0.15, -0.09, -0.02, 0.06], "600 K": [-0.36, -0.24, -0.12, 0.01], "900 K": [-0.59, -0.41, -0.23, -0.05]}, "conductivity_mass_in_electron_masses": {"300 K": [3.0, 3.0, 3.1, 4.0], "600 K": [5.0, 5.0, 5.1, 5.9], "900 K": [7.2, 7.2, 7.2, 8.0]}, "seebeck_mass_in_electron_masses": {"300 K": [4.3, 4.3, 4.3, 4.1], "600 K": [4.2, 4.2, 4.2, 4.0], "900 K": [4.0, 4.0, 4.0, 3.9]}, "highest_power_factor_over_relaxation_time_1e10_W_per_m_K2_s": {"300 K": 10, "600 K": 16, "900 K": 18}, "doping_at_that_power_factor_per_cm3": {"300 K": 4e+20, "600 K": 1e+21, "900 K": 1e+21}, "seebeck_coefficient_at_that_power_factor_microvolt_per_K": {"300 K": 171, "600 K": 183, "900 K": 222}, "gap_of_these_bands_eV": 2.62}, "structure": {"cell": {"a": 6.209, "b": 10.491, "c": 10.063}, "sites": [["Ba", "4c", 0.25, 0, 0.094], ["Ba", "8e", 0.1103, 0.1557, 0.413], ["Ga", "4c", 0.25, 0, 0.7701], ["Ga", "4d", 0.6638, 0.25, 0.25], ["N", "8e", 0.0217, 0.0963, 0.6716], ["N", "8e", 0.1406, 0.647, 0.6282]], "relaxed_in": "r²SCAN", "starting_structure": "a measured one from the Crystallography Open Database"}, "ground_state": {"method": "r²SCAN", "program": "dft", "energy_above_hull_meV_per_atom": 0, "magnetic_order": "none"}, "notes_on_the_results": {"notes": ["The bands are r²SCAN's, corrected by a fit to HSE06's own levels at 35 k-points. Near the edges the fit misses a point that is left out of it by about 5 meV, on average.", "The bands have a gap of 2.62 eV, against a gap of 2.03 eV in r²SCAN with spin–orbit coupling.", "Within 0.3 eV of their top, the valence bands have maxima at the zone-boundary point k = (0, 0.5, 0.5) (one valley, shared by 2 bands), at a point near k = (0.13, 0.5, 0.5) (2 valleys, 0.12 eV lower), at a point near k = (0.1, 0.39, 0.5) (2 valleys, 0.12 eV lower), at the zone-boundary point k = (0.5, 0, 0.5) (one valley, 0.17 eV lower) and further off at other points. Here k is in the reciprocal axes of the conventional cell. Valleys with a barrier of under 15 meV between them count as one. Where two bands cross, the interpolation can make the crossing look like a valley.", "The sums count the calculated bands' states within 1.2 eV of the band edges, with BoltzTraP2's limit on the Fermi function's argument (fd._FD_XMAX) set to 60. For the second set, our script finds the mean squared velocity at each energy in bins of 0.005 meV, on up to eight randomly shifted k-meshes.", "BoltzTraP2 interpolated the bands from 450 k-points that symmetry leaves distinct, and misses further points near the edges by about 2 meV. The crystal's lattice planes lie up to 10.5 Å apart, so each k-point near a band edge was put on a line of 16 across the zone, at right angles to those planes. As a check, the sums were repeated with lines of half as many, and with a Fourier series that is smoother from one line to the next, each time with other random shifts. That changes the given tables of Seebeck coefficients and conductivities by 5% or less, with a coefficient's size taken as at least 86 μV/K and at most 500. Any that it changes by over 5%, or doesn't give, is null, as is an axis's coefficient wherever its conductivity is. So is any mass or power factor that rests on one, or itself changes by over 10%, or whose best doping isn't settled.", "The highest power factor is sought among the dopings of 10¹⁷ to 10²¹ per cm³ that give the coefficient the carriers' own sign, and leave the Fermi level within 0.5 eV of the gap. At 900 K it is still rising at one of those limits."]}, "run_times": {"this_property": ["r²SCAN+SOC single point with band energies, 7 runs (36 atoms, 16 k-points): from 30 s (bands at 5 k-points) to 75 s (bands at 39 k-points) on 16 vCPUs (AMD EPYC), summing to 6.8 min.", "Gaussian-process model of a hybrid's correction to the bands, 3 runs: 1 to 2 s each on 4 vCPUs (Intel Xeon), summing to 4 s.", "HSE06+SOC single point with band energies, 5 runs (36 atoms, 8 k-points, bands at 6 k-points, light settings): 4.0 to 8.5 min each on 16 vCPUs, summing to 29 min.", "r²SCAN+SOC single point with band energies, 7 runs (36 atoms, 16 k-points): from 2.4 min to 5.6 min (both of those: bands at 49 k-points) on 16 vCPUs (Intel Xeon), summing to 25 min.", "BoltzTraP2, band interpolation and Boltzmann transport, 3 runs (36 atoms, 29 bands): from 13 s (450 irreducible k-points) to 23 s (238 irreducible k-points) on 4 vCPUs (AMD EPYC), summing to 59 s.", "BoltzTraP2, band interpolation and search for valleys (36 atoms, 29 bands, 114 irreducible k-points): 2 s on 4 vCPUs (AMD EPYC).", "Together these used 16 vCPU-hours."]}}